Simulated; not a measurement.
{"formula": "Ca3Pt4Si4", "space_group": "Immm", "property": "plasma frequency and Fermi velocity", "method": {"name": "r²SCAN", "program": "The DFT code and BoltzTraP2 26.3.1", "known_error": "In our tests on 28 metals, its plasma frequencies missed the measured ones by 13% in the median and were mostly too high, most of all in the magnets Fe and FeSn, at 1.7 and 2.6 times the measured."}, "notes": ["BoltzTraP2 interpolated the bands from 1208 irreducible k-points. The sums over the Fermi surface are at 300 K, without spin–orbit coupling. The plasma frequency is Drude's, unscreened. All electrons are taken to have one mean free path λ, which isn't calculated. Correlations that make electrons heavier are left out."], "caution": "The crystal's structure or ground state is in some doubt; see the notes after the results.", "structure": {"cell": {"a": 4.152, "b": 4.243, "c": 24.247}, "sites": [["Ca", "2a", 0, 0, 0], ["Ca", "4j", 0.5, 0, 0.1471], ["Pt", "4i", 0, 0, 0.4442], ["Pt", "4j", 0.5, 0, 0.3014], ["Si", "4i", 0, 0, 0.249], ["Si", "4j", 0.5, 0, 0.4]], "relaxed_in": "r²SCAN", "starting_structure": "a calculated one from the Alexandria database"}, "values": {"plasma_frequency_eV": 4.48, "rms_fermi_velocity_1e5_m_per_s": 5.63, "resistivity_times_mean_free_path_1e-16_ohm_m2": 14.8, "lowest_plasma_frequency_eV": 3.26, "highest_plasma_frequency_eV": 5.62, "resistivity_times_mean_free_path_along_best_axis_1e-16_ohm_m2": 9.87, "resistivity_times_mean_free_path_along_worst_axis_1e-16_ohm_m2": 28.9}, "ground_state": {"method": "r²SCAN", "program": "dft", "energy_above_hull_meV_per_atom": 78, "magnetic_order": "none"}, "notes_on_the_results": {"notes": ["The plasma frequency is 5.62 eV along a, 4.23 along b and 3.26 along c, with a root mean square of 4.48. On their own k-mesh, these sums have 0.47 states per eV and atom at the Fermi level.", "The resistivity times λ is 9.87 × 10⁻¹⁶ Ω m² along a, 15.0 along b and 28.9 along c, with a harmonic mean of 14.8.", "The remaining notes are on the crystal's structure and ground state.", "Another structure of this formula, one from Alexandria in space group Immm too but with its atoms arranged differently, lies 60 meV per atom below the crystal."]}, "run_times": {"this_property": ["r²SCAN single point with band energies, 7 runs (11 atoms, 200 k-points): from 10 s (bands at 82 k-points) to 46 s (bands at 1,208 k-points) on 16 vCPUs, summing to 2.8 min.", "BoltzTraP2, band interpolation and Boltzmann transport, 4 runs (11 atoms, 9 bands): from 5 s (82 irreducible k-points) to 17 s (1,208 irreducible k-points) on 4 vCPUs (AMD EPYC), summing to 35 s.", "Together these used 47 vCPU-minutes."]}}